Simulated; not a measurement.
{"formula": "Ba2ZrO4", "space_group": "Pbam", "property": "phonon spectrum", "method": {"name": "harmonic phonons by finite displacements in r²SCAN", "program": "Our DFT code for the forces and phonopy 4.13 for the interpolation, with our own scripts for the force constants and sums", "known_error": "In our tests of r²SCAN, 11 of 136 crystals with a measured structure had an imaginary mode, and in 7 crystals whose lowest mode was at 20i to 73i cm⁻¹, VASP's lay within 9 cm⁻¹ of it."}, "notes": ["The force constants are from frozen waves at 9 distinct wavevectors, on a superlattice that is at least 13 Å across.", "The LO–TO splitting is from Born charges and ε∞ found by perturbation theory in our DFT code with r²SCAN.", "The zone's boundary is listed only where a wave doubles the cell.", "The dispersion's lines are in the reciprocal axes of the conventional cell, and run from Γ up to the wave that doubles the primitive cell. A point with * is interpolated, which is least sure for the lowest branches, and can make a real mode imaginary. At ζ = 0 the longitudinal modes have their shift for that direction.", "A negative frequency is an imaginary one.", "Wavevectors q are in the reciprocal axes of the conventional cell.", "The remaining notes are on the crystal's structure and ground state.", "The gap in r²SCAN is typically 20 to 30% too narrow, by our tests."], "caution": "Some of these results are doubtful; see the notes after them.", "values": {"has_imaginary_modes": true, "most_imaginary_frequency_cm-1": -59, "most_imaginary_at": "Γ", "highest_frequency_cm-1": 612, "optical_frequencies_at_gamma_cm-1": [-59, -54, 72, 74, 83, 85, 87, 93, 116, 119, 144, 147, 154, 160, 164, 164, 178, 211, 237, 281, 307, 310, 321, 322, 332, 335, 337, 337, 341, 353, 374, 404, 420, 425, 445, 491, 561, 599, 612], "frequencies_at_zone_boundary_cm-1": {"q = (1/2, 0, 0)": [-58, -58, 56, 56, 56, 56, 79, 79, 83, 83, 100, 100, 138, 138, 146, 146, 155, 155, 178, 178, 221, 221, 310, 310, 310, 310, 326, 326, 330, 330, 346, 346, 380, 380, 406, 406, 507, 507, 530, 530, 605, 605], "q = (1/2, 1/2, 0)": [-58, -58, 56, 56, 65, 65, 68, 68, 80, 80, 99, 99, 145, 145, 153, 153, 156, 156, 165, 165, 223, 223, 303, 303, 310, 310, 327, 327, 330, 330, 351, 351, 387, 387, 390, 390, 494, 494, 548, 548, 605, 605], "q = (0, 1/2, 0)": [-56, -56, 44, 44, 47, 47, 72, 72, 84, 84, 103, 103, 122, 122, 154, 154, 171, 171, 187, 187, 221, 221, 307, 307, 308, 308, 322, 322, 334, 334, 345, 345, 383, 383, 415, 415, 467, 467, 578, 578, 609, 609], "q = (0, 0, 1/2)": [40, 42, 54, 73, 76, 91, 92, 99, 117, 127, 132, 141, 143, 172, 213, 218, 227, 231, 240, 243, 246, 258, 259, 272, 301, 317, 328, 330, 340, 346, 353, 383, 388, 407, 415, 422, 435, 442, 451, 458, 577, 588], "q = (0, 1/2, 1/2)": [41, 41, 64, 64, 83, 83, 96, 96, 129, 129, 130, 130, 155, 155, 218, 218, 234, 234, 237, 237, 254, 254, 264, 264, 307, 307, 330, 330, 354, 354, 359, 359, 398, 398, 415, 415, 438, 438, 456, 456, 583, 583], "q = (1/2, 1/2, 1/2)": [45, 45, 65, 65, 90, 90, 107, 107, 112, 112, 125, 125, 158, 158, 222, 222, 239, 239, 245, 245, 246, 246, 272, 272, 309, 309, 345, 345, 352, 352, 354, 354, 399, 399, 415, 415, 422, 422, 454, 454, 580, 580], "q = (1/2, 0, 1/2)": [45, 45, 66, 66, 91, 91, 109, 109, 110, 110, 136, 136, 145, 145, 228, 228, 236, 236, 241, 241, 251, 251, 271, 271, 309, 309, 332, 332, 355, 355, 367, 367, 394, 394, 418, 418, 419, 419, 454, 454, 580, 580]}, "dispersion_cm-1": {"(ζ, 0, 0)": {"ζ = 0": [-59, -54, 0, 0, 0, 72, 74, 83, 85, 87, 93, 116, 119, 147, 147, 154, 160, 164, 178, 196, 211, 237, 290, 307, 310, 321, 322, 332, 335, 337, 337, 353, 372, 404, 420, 425, 445, 491, 530, 575, 599, 612], "ζ = 1/4*": [-58, -57, 28, 37, 61, 68, 74, 78, 78, 84, 96, 112, 119, 137, 150, 156, 159, 161, 172, 193, 214, 231, 296, 307, 311, 321, 327, 330, 331, 334, 340, 353, 375, 387, 402, 429, 466, 505, 525, 560, 601, 609], "ζ = 1/2": [-58, -58, 56, 56, 56, 56, 79, 79, 83, 83, 100, 100, 138, 138, 146, 146, 155, 155, 178, 178, 221, 221, 310, 310, 310, 310, 326, 326, 330, 330, 346, 346, 380, 380, 406, 406, 507, 507, 530, 530, 605, 605]}, "(0, ζ, 0)": {"ζ = 0": [-59, -54, 0, 0, 0, 72, 74, 83, 85, 87, 95, 116, 119, 144, 147, 160, 164, 164, 173, 200, 211, 237, 281, 307, 310, 321, 322, 332, 335, 337, 341, 342, 374, 391, 408, 420, 445, 491, 561, 598, 599, 612], "ζ = 1/4*": [-58, -54, 22, 24, 37, 62, 65, 83, 85, 90, 103, 105, 115, 136, 149, 158, 166, 173, 174, 196, 213, 231, 290, 307, 309, 321, 322, 325, 332, 335, 342, 345, 376, 389, 410, 419, 451, 484, 567, 590, 604, 611], "ζ = 1/2": [-56, -56, 44, 44, 47, 47, 72, 72, 84, 84, 103, 103, 122, 122, 154, 154, 171, 171, 187, 187, 221, 221, 307, 307, 308, 308, 322, 322, 334, 334, 345, 345, 383, 383, 415, 415, 467, 467, 578, 578, 609, 609]}, "(0, 0, ζ)": {"ζ = 0": [-54, 0, 0, 0, 72, 74, 83, 85, 87, 93, 101, 116, 119, 144, 147, 154, 164, 164, 178, 211, 237, 281, 302, 307, 310, 321, 332, 335, 337, 337, 341, 353, 374, 404, 420, 425, 445, 491, 512, 561, 599, 612], "ζ = 1/4*": [55, 56, 75, 76, 89, 105, 106, 108, 123, 126, 127, 144, 160, 161, 176, 177, 188, 200, 227, 229, 231, 238, 288, 299, 302, 308, 325, 339, 353, 355, 357, 368, 374, 381, 396, 423, 440, 462, 484, 506, 589, 602], "ζ = 1/2": [40, 42, 54, 73, 76, 91, 92, 99, 117, 127, 132, 141, 143, 172, 213, 218, 227, 231, 240, 243, 246, 258, 259, 272, 301, 317, 328, 330, 340, 346, 353, 383, 388, 407, 415, 422, 435, 442, 451, 458, 577, 588]}}, "density_of_states": {"bin_width_cm-1": 40, "percent_of_modes": [1, 9, 13, 10, 6, 9, 6, 8, 11, 8, 5, 5, 2, 1, 4, 1], "percent_imaginary": 0.4}, "mean_frequency_cm-1": null, "zero_point_energy_meV_per_atom": null, "vibrational_entropy_J_per_K_mol_atoms": null, "isochoric_heat_capacity_J_per_K_mol_atoms": null}, "structure": {"cell": {"a": 6.436, "b": 10.703, "c": 3.453}, "sites": [["Ba", "4g", 0.0628, 0.3228, 0], ["Zr", "2b", 0, 0, 0.5], ["O", "4g", 0.1985, 0.0474, 0], ["O", "4h", 0.1279, 0.8227, 0.5]], "relaxed_in": "r²SCAN", "starting_structure": "a guess, made by putting other elements into a known structure and scaling its cell"}, "ground_state": {"method": "r²SCAN", "program": "our DFT code", "energy_above_hull_meV_per_atom": 120, "magnetic_order": "none"}, "notes_on_the_results": {"notes": ["There are imaginary modes at 4 of the 9 wavevectors that were calculated. The lowest calculated mode is 59i cm⁻¹ at Γ. It has 71% of its kinetic energy on Zr and 21% on O, and moves the atoms mostly along c. Zr moves furthest. So the crystal would distort at 0 K, unless zero-point motion prevents it. Heat can make such a structure stable, which harmonic phonons can't show.", "The optical frequencies at Γ are without the shift of the longitudinal modes, which takes none above the highest.", "The sums over the modes don't count as values, since they need every mode to be real. With every imaginary mode, which is 0.4% of all, taken as a real one of the same size, the sums over the zone give a mean frequency of 262 cm⁻¹, a zero-point energy of 48.7 meV per atom, and at 298 K an entropy of 26.3 and a heat capacity of 21.3 J/(K·mol of atoms).", "The remaining notes are on the crystal's structure and ground state.", "The crystal lies 120 meV per atom above another structure of this formula, a measured one (COD 1534861) in space group I4/mmm."]}, "run_times": {"this_property": ["Our DFT code, r²SCAN single point, 17 runs (14 atoms, 48 k-points): 15 to 20 s each on 4 vCPUs (AMD EPYC), summing to 5.0 min.", "Our DFT code, r²SCAN single point, 68 runs: from 9 s (28 atoms, 24 k-points) to 21 s (56 atoms, 12 k-points) on 16 vCPUs (AMD EPYC), summing to 15 min.", "Our DFT code, r²SCAN DFPT permittivity and Born charges with their ground state (14 atoms, 48 k-points, further k-points of its own for the field's response): 12 s on 16 vCPUs (AMD EPYC).", "phonopy, phonon spectrum and thermal properties from given force constants (14 atoms): 4 s on 4 vCPUs (Intel Xeon).", "phonopy, phonon density of states from given force constants (14 atoms): 2 s on 4 vCPUs (Intel Xeon).", "phonopy, phonon dispersion from given force constants (14 atoms): 2 s on 4 vCPUs (Intel Xeon).", "Together these used 4.4 vCPU-hours."]}}